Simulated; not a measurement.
{"formula": "RaMg(CO3)2", "space_group": "R-3m", "property": "relaxed structure and formation energy", "method": {"name": "r²SCAN", "program": "dft", "known_error": "On oxides and halides in our tests, it missed measured formation enthalpies by 0.07 eV per atom and volumes by 1% on average."}, "notes": ["A learned potential took the relaxation's first steps, and DFT finished it. No distortion of lower symmetry was looked for, except any that an order of spins or orbitals brings, so the crystal may be unstable against one.", "The values with spin–orbit coupling rest on a further run, with no atom moved. All the others leave it out.", "The hull is built from a list of measured and predicted phases of these elements, in the same method. Most of those were relaxed by a learned potential and then loosely by DFT, which in a few left the potential's cell as it was.", "The formation energy is relative to bcc Ra, hcp Mg, graphite and O₂ molecules.", "Nearly all the compounds of Ra from which the hull is built are copies of like elements' compounds, so a missing competing phase is likelier than usual.", "Radium has no stable isotope, so this crystal is radioactive.", "The gap in r²SCAN is typically 20 to 30% too narrow, by our tests."], "caution": "Some of these results are doubtful; see the notes after them.", "values": {"formation_energy_eV_per_atom": -2.306, "energy_above_hull_meV_per_atom": 0, "cohesive_energy_eV_per_atom": 5.85, "band_gap_eV": 4.85, "gap_is_direct": false, "least_direct_gap_eV": 4.93, "density_g_per_cm3": 4.89, "volume_Å3_per_atom": 12.57, "magnetic_order": "none", "formation_energy_with_spin_orbit_eV_per_atom": -2.304, "band_gap_with_spin_orbit_eV": 4.85, "least_direct_gap_with_spin_orbit_eV": 4.94, "dimensions_of_bonding": 3, "is_polar": false, "nearest_neighbours_Å": {"C–O": 1.28, "Mg–O": 2.07, "Ra–O": 2.99}, "neighbours": {"Ra": "12 O at 2.99 Å", "Mg": "6 O at 2.07 Å [MgO₆ octahedron]", "C": "3 O at 1.28 Å", "O": "1 C at 1.28 Å, 1 Mg at 2.07 Å and 2 Ra at 2.99 Å"}, "shortest_distances_of_other_pairs_Å": {"Ra–C": 3.34}, "lowest_mixture_of_other_formulas": [{"formula": "MgCO3", "space_group": "R-3c", "share_of_atoms": 0.5, "formation_energy_eV_per_atom": -2.211, "structure_is_from": "the Materials Project"}, {"formula": "RaCO3", "space_group": "Pnma", "share_of_atoms": 0.5, "formation_energy_eV_per_atom": -2.386, "structure_is_by_analogy": true}], "energy_above_that_mixture_meV_per_atom": -7}, "structure": {"cell": {"a": 5.076, "c": 16.905}, "sites": [["Ra", "3a", 0, 0, 0], ["Mg", "3b", 0, 0, 0.5], ["C", "6c", 0, 0, 0.2382], ["O", "18h", 0.146, 0.854, 0.2404]], "relaxed_in": "r²SCAN", "before_relaxation": {"source": "a guess, made by putting other elements into another crystal's structure, with its cell estimated from like compounds, by learned potentials and a fit to DFT's volumes", "space_group": "R-3c", "cell": {"a": 5.111, "c": 33.902}, "sites": [["Ra", "6a", 0, 0, 0.25], ["Mg", "6b", 0, 0, 0], ["C", "12c", 0, 0, 0.1315], ["O", "36f", 0.0431, 0.5042, 0.2971]]}}, "notes_on_the_results": {"notes": ["The crystal's relaxation began in space group R-3c with 20 atoms in the primitive cell, and ended within 0.03 Å of the higher symmetry of space group R-3m.", "Through its 12 O, Ra shares edges with 6 Ra, 6 Mg and 6 C. Through its 6 O, Mg shares edges with 6 Ra, and corners with 6 C. Through its 3 O, C shares edges with 3 Ra, and corners with 3 Mg.", "Another structure of this formula, one built by analogy with a form of BaMgC₂O₆, in space group C2/c, is level with the crystal, and has nearly the same volume.", "The relaxed crystal is itself among the listed phases, one built by analogy with a form of BaMgC₂O₆.", "No moments survive from a start with parallel spins.", "The band gap is indirect, from Γ to the zone-boundary point k = (0, 0, 1.5). The least direct gap lies at the zone-boundary point k = (0, 0, 1.5). Here k is in the reciprocal axes of the conventional cell."]}, "run_times": {"relaxation_and_ground_state": ["The learned potential PET-MAD, first guess at the structure, which DFT may not use (20 atoms): 12 s on 4 vCPUs (AMD EPYC).", "r²SCAN single point, 4 runs: from 8 s (10 atoms, 4×4×4 k-mesh) to 81 s (20 atoms, 49 k-points, spin-polarised) on 4 vCPUs (Intel Xeon), summing to 1.9 min.", "r²SCAN relaxation, 2 runs: 12 s (10 atoms, 108 k-points, 2 steps) and 1.8 min (20 atoms, 49 k-points, 13 steps) on 4 vCPUs (Intel Xeon).", "r²SCAN relaxation (20 atoms, 200 k-points, 2 steps): 8 s on 16 vCPUs (AMD EPYC).", "r²SCAN single point with band energies, 2 runs (10 atoms, 108 k-points): 10 s (bands at 14 k-points) and 24 s (bands at 66 k-points) on 4 vCPUs (Intel Xeon).", "r²SCAN+SOC single point with band energies (10 atoms, 4×4×4 k-mesh, bands at 8 k-points): 39 s on 4 vCPUs (Intel Xeon).", "Together these used 24 vCPU-minutes."]}}